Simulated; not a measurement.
{"series": "Capture at the levels of Mg_Si–P_Si in α-quartz SiO₂", "what_changes": "the charge", "about": "These values are gathered from the members' own records, and the series may have further members that aren't given here. A pair of members is compared in the methods that have both. The methods disagree on it if two put it in opposite orders, each by more than any stated margin, and it's otherwise too close to tell if one is within that margin. Signs are counted likewise. A percentage is null where the mean size is within the margin. Agreement between methods doesn't show that they're right.", "quantities": [{"quantity": "the level above the valence band, in eV", "methods_and_checks": ["DFT, in supercells of 120 to 224 sites, with the screened hybrid HSE06, r²SCAN with 1/ε∞ of exact exchange (DD-r²SCAN), the middle-range hybrid HISS and plain r²SCAN. Each has its own band edges and its own curves, along the line between the two charges' minima. A small v is a vacancy. HSE06's levels passed their lab check, missing 55 measured ones, mostly in Si, Ge and GaN, by 0.13 eV on average (10% of the gap), while HISS's and r²SCAN's failed it. HSE06's differences within a host missed by 0.14 eV, nearly their own mean size, its only three in oxides were about 0.4 eV too shallow, and no gate oxide or silicon nitride was checked."], "members": [{"member": "(+2/+1)", "note": "Its own record has further notes. In Mg_Si–P_Si(+2), Mg has left its site. In Mg_Si–P_Si(+1), Mg has left its site. It's outside the gap in r²SCAN.", "HSE06": 0.63, "DD-r²SCAN": 2.41, "HISS": 1.28, "r²SCAN": -0.14}, {"member": "(+1/0)", "note": "Its own record has further notes. In Mg_Si–P_Si(+1), Mg has left its site. It's outside the gap in r²SCAN.", "HSE06": 1.31, "DD-r²SCAN": 2.57, "HISS": 1.9, "r²SCAN": -0.03}, {"member": "(0/-1)", "note": "Its own record has further notes.", "HSE06": 2.21, "DD-r²SCAN": 4.05, "HISS": 2.88, "r²SCAN": 1.63}, {"member": "(-2/-3)", "note": "-2 is never the stable charge. Its own record has further notes.", "HSE06": 6.6, "DD-r²SCAN": 8.62, "HISS": 7.48, "r²SCAN": 5.8}], "agreement": {"margin": 0.03, "all methods": {"on_each_pair's_order": {"agree": 6, "disagree": 0}}, "DD-r²SCAN against HSE06": {"on_each_member's_sign": {"agree": 4, "disagree": 0}, "on_each_pair's_order": {"agree": 6, "disagree": 0}, "mean_difference": 1.72, "mean_absolute_difference_as_percent_of_the_mean_size": 64.2, "mean_absolute_difference_in_changes_between_members_as_percent_of_their_mean_size": 12.4}, "HISS against HSE06": {"on_each_member's_sign": {"agree": 4, "disagree": 0}, "on_each_pair's_order": {"agree": 6, "disagree": 0}, "mean_difference": 0.698, "mean_absolute_difference_as_percent_of_the_mean_size": 26.0, "mean_absolute_difference_in_changes_between_members_as_percent_of_their_mean_size": 4.7}, "r²SCAN against HSE06": {"on_each_pair's_order": {"agree": 6, "disagree": 0}, "mean_difference": -0.873, "mean_absolute_difference_as_percent_of_the_mean_size": 32.5, "mean_absolute_difference_in_changes_between_members_as_percent_of_their_mean_size": 12.3}}}, {"quantity": "the mean of the two charges' relaxation energies, in eV", "methods_and_checks": ["DFT, in supercells of 120 to 224 sites, with the screened hybrid HSE06, r²SCAN with 1/ε∞ of exact exchange (DD-r²SCAN), the middle-range hybrid HISS and plain r²SCAN. Each has its own band edges and its own curves, along the line between the two charges' minima. A small v is a vacancy. These missed their lab check: 20 in HSE06, mostly in GaN, were too large by 0.17 eV on average (53% of their mean), as an offset and not a factor, though changes within a host were good to 28%."], "members": [{"member": "(+2/+1)", "note": "Its own record has further notes. In Mg_Si–P_Si(+2), Mg has left its site. In Mg_Si–P_Si(+1), Mg has left its site. In r²SCAN the relaxation energy of Mg_Si–P_Si(+2) is from a calculated point that the curves leave out, where the carrier has partly spread.", "HSE06": 1.51, "DD-r²SCAN": 1.75, "HISS": 1.7}, {"member": "(+1/0)", "note": "Its own record has further notes. In Mg_Si–P_Si(+1), Mg has left its site. r²SCAN's rests on an extended curve.", "HSE06": 3.9, "DD-r²SCAN": 4.95, "HISS": 4.74}, {"member": "(0/-1)", "note": "Its own record has further notes.", "HSE06": 1.13, "DD-r²SCAN": 1.63, "HISS": 1.51, "r²SCAN": 0.76}, {"member": "(-2/-3)", "note": "-2 is never the stable charge. Its own record has further notes.", "HSE06": 2.86, "DD-r²SCAN": 3.08, "HISS": 3.08, "r²SCAN": 2.63}]}, {"quantity": "the classical barrier to capturing an electron, in eV, where the level is in the gap and the curves give one under 2.5", "methods_and_checks": ["DFT, in supercells of 120 to 224 sites, with the screened hybrid HSE06, r²SCAN with 1/ε∞ of exact exchange (DD-r²SCAN), the middle-range hybrid HISS and plain r²SCAN. Each has its own band edges and its own curves, along the line between the two charges' minima. A small v is a vacancy. These missed their lab check: half of 16 in HSE06 were 0.12 to 2.3 eV where the measured activation energy is under 0.09, so a high one doesn't show that the real capture is slow."], "members": [{"member": "(+2/+1)", "note": "Its own record has further notes. In Mg_Si–P_Si(+2), Mg has left its site. In Mg_Si–P_Si(+1), Mg has left its site. HSE06's is over 2.5."}, {"member": "(+1/0)", "note": "Its own record has further notes. In Mg_Si–P_Si(+1), Mg has left its site. HSE06's and HISS's rest on an extended curve.", "HSE06": 0.09, "HISS": 0.08}, {"member": "(0/-1)", "note": "Its own record has further notes. HSE06's is over 2.5."}, {"member": "(-2/-3)", "note": "-2 is never the stable charge. Its own record has further notes."}]}, {"quantity": "the classical barrier to capturing a hole, in eV, where the level is in the gap and the curves give one under 2.5", "methods_and_checks": ["DFT, in supercells of 120 to 224 sites, with the screened hybrid HSE06, r²SCAN with 1/ε∞ of exact exchange (DD-r²SCAN), the middle-range hybrid HISS and plain r²SCAN. Each has its own band edges and its own curves, along the line between the two charges' minima. A small v is a vacancy. These missed their lab check: half of 16 in HSE06 were 0.12 to 2.3 eV where the measured activation energy is under 0.09, so a high one doesn't show that the real capture is slow."], "members": [{"member": "(+2/+1)", "note": "Its own record has further notes. In Mg_Si–P_Si(+2), Mg has left its site. In Mg_Si–P_Si(+1), Mg has left its site.", "HISS": 0.02}, {"member": "(+1/0)", "note": "Its own record has further notes. In Mg_Si–P_Si(+1), Mg has left its site."}, {"member": "(0/-1)", "note": "Its own record has further notes. DD-r²SCAN's and r²SCAN's rest on an extended curve."}, {"member": "(-2/-3)", "note": "-2 is never the stable charge. Its own record has further notes. HSE06's is not found, as too few points count."}]}]}